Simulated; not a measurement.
{"material": "I4₁/amd YSi₂(103) on P6₃/mmc Ti₃Al(10-10)", "family": "joints between two conductors", "design": {"substrate": "Ti3Al", "film": "YSi2", "fit": 1}, "method": "One abrupt interface between two stoichiometric slabs in vacuum, at 0 K, with the film strained to the substrate. Indices are on the axes of each space group's standard setting. Each crystal was relaxed beforehand in r²SCAN+rVV10 in VASP. The learned potential PET-MAD ranked its faces and endings, and with D3 chose the arrangement, and but for magnetic metals and some other magnets set the film's thinning and inner displacements and each slab's far face, which DFT holds as they are. r²SCAN+rVV10 in our DFT code (PAW, 480 eV, dipole correction) relaxed up to 6 Å on each side of the interface, and the same atoms of each slab alone, for up to three pairs of endings. The values are those of the pair with the highest work of separation less the cost of its two cuts, which is the potential's less what the bare slabs gain in DFT.", "check_against_measurements": {"summary": "The works were compared with published values for 30 pairs. The 6 pairs of solid elements, whose values rest on estimated surface energies, were 0.27 J/m² off (root mean square), but the 24 of a metal on a carbide, nitride or boride, mostly measured as liquid drops and then raised by 28% (the median by which the solid metals' calculated surface energies exceed their liquids' measured surface tensions), were 1.3 J/m² too high on average, and their differences hardly beat predicting none (1.15 against 1.26 J/m²). The work functions of 41 faces, nearly all of elements, were 0.31 eV off, and 0.11 eV too low on average. Works between other compounds, and the distance, are unchecked. About a fifth of the library was added after this comparison: most of its magnets, ordered alloys and semimetals, every crystal of over 24 atoms, and those with Pr, Nd or a noble gas.", "properties": {"work of separation": {"bar": "missed, with an error in a change of 1.18 J/m², against a bar of 0.45 and 1.44 for predicting no change", "least_change_taken_as_resolved": "1.45 J/m²"}, "contact potential": {"bar": "missed, with an error in a change of 0.41 eV, against a bar of 0.30 and 0.82 for predicting no change", "least_change_taken_as_resolved": "0.45 eV"}}}, "warnings": ["Nothing tests how far the two crystals would react in time, or whether this interface could be grown. Other faces, endings or oxygen contents can give very different values."], "caution": "Some of these results are doubtful; see the notes after them.", "substrate": {"formula": "Ti3Al", "space_group": "P6_3/mmc", "lattice_lengths_A": [5.74, 5.74, 4.624], "face": "(10-10)", "cells_in_the_ending": 1, "outer_planes_before_relaxing": "TiAl, Ti₂ at 0.8 Å, Ti₂ at 2.5 Å", "on_the_relaxed_bare_face": "each element's outermost atom lies at a depth of 0.0 Å for Ti and 0.1 Å for Al", "bare_work_function_eV": 4.21}, "film": {"formula": "YSi2", "space_group": "I4_1/amd", "lattice_lengths_A": [3.953, 3.953, 14.593], "face": "(103)", "cells_in_the_ending": 1, "outer_planes_before_relaxing": "Si, YSi at 0.8 Å, YSi at 1.6 Å, Si at 2.3 Å", "on_the_relaxed_bare_face": "each element's outermost atom lies at a depth of 0.0 Å for Si and 0.9 Å for Y", "note": "The lattice lengths are the unstrained crystal's, and the bare levels the strained film's.", "bare_work_function_eV": 4.28}, "fit": "3 cells of YSi₂(103) on 4 of Ti₃Al(10-10), with [33-1] along [1-216], in 106.2 Å² and 168 atoms; the film is strained by −1.6% and −3.2% in the plane and +3.1% along its normal", "values": {"work_of_separation_J_per_m2": 2.88, "shortest_distance_across_A": 2.38, "contact_potential_eV": 0.07}, "standard_errors": {"work_of_separation_J_per_m2": 0.02, "contact_potential_eV": 0.33, "shortest_distance_across_A": 0.05}, "definitions": {"work_of_separation_J_per_m2": "The energy to part the interface into two relaxed slabs, with the film still strained.", "shortest_distance_across_A": "The shortest distance between an atom of the substrate and one of the film.", "contact_potential_eV": "The film's work function less the substrate's, on the bare faces that join.", "standard_errors": "Rough allowances for tied endings, a field in a slab, charge in r²SCAN's bands or a semimetal's gap on the k-mesh. They aren't statistical, and leave out the method's own error."}, "search": ["the learned potential PET-MAD, with D3's dispersion, relaxed 32 placings of 2 pairs of endings, and has a work of separation of 3.06 J/m² for this one", "Ti₃Al ends, before relaxing and in one cell of its face, in TiAl, Ti₂ at 0.8 Å, Ti₂ at 2.5 Å", "YSi₂ ends, before relaxing and in one cell of its face, in Si, YSi at 0.8 Å, YSi at 1.6 Å, Si at 2.3 Å"], "other_endings": ["in the same DFT with Ti₃Al ending in Ti₂, TiAl at 0.8 Å, TiAl at 2.5 Å, which ranks 0.05 J/m² behind: contact potential +0.73 eV and work of separation 2.92 J/m², with a bare work function of 3.55 eV for Ti₃Al and Si–Ti nearest across (its joined cell's furthest atom, of Si, moved 1.18 Å)", "another pair of endings ties with the first, in this ranking or in the potential's alone, so its values could have come first"], "bonding": "shortest distance across 2.38 Å (Si–Al, the film's atom first); contacts within 1.17 times their covalent radii and 0.7 Å of both atoms' shortest: Si–Al 5.7 per nm² at 2.38–2.66 Å, Si–Ti 18.8 per nm² at 2.42–2.76 Å, Y–Ti 0.9 per nm² at 3.09 Å, Y–Al 1.9 per nm² at 3.11 Å", "structure": {"cell_A": [[9.248, 5.74, 0.0], [-9.248, 5.74, 0.0], [0.0, 0.0, 40.32]], "symbols": "Ti Al Ti Ti Ti Ti Al Ti Ti Al Ti Ti Ti Ti Al Ti Ti Al Ti Ti Ti Ti Al Ti Ti Al Ti Ti Ti Ti Al Ti Ti Al Ti Ti Ti Ti Al Ti Ti Al Ti Ti Ti Ti Al Ti Ti Al Ti Ti Ti Ti Al Ti Ti Al Ti Ti Ti Ti Al Ti Ti Al Ti Ti Ti Ti Al Ti Ti Al Ti Ti Ti Ti Al Ti Ti Al Ti Ti Ti Ti Al Ti Ti Al Ti Ti Ti Ti Al Ti Si Si Y Y Si Si Si Si Y Y Si Si Si Si Y Y Si Si Si Si Y Y Si Si Si Si Y Y Si Si Si Si Y Y Si Si Si Si Y Y Si Si Si Si Y Y Si Si Si Si Y Y Si Si Si Si Y Y Si Si Si Si Y Y Si Si Si Si Y Y Si Si", "substrate_atoms": 96, "positions_from_the_learned_potential_A": [[8.09, 5.75, 7.05], [-1.16, 8.61, 7.09], [5.78, 4.28, 7.91], [-3.47, 7.21, 7.91], [-1.16, 7.18, 9.54], [-1.16, 10.04, 9.54], [-3.47, 8.61, 10.38], [-3.47, 5.74, 10.4], [-1.16, 8.61, 11.99], [8.09, 5.74, 12.02], [-3.47, 7.15, 12.83], [5.78, 4.34, 12.83], [-1.16, 10.08, 14.52], [-1.16, 7.15, 14.52], [-3.47, 5.74, 15.34], [-3.47, 8.61, 15.37], [8.14, 5.74, 16.96], [-1.15, 8.62, 17.0], [5.79, 4.35, 17.77], [-3.47, 7.26, 17.8], [-1.17, 7.17, 19.59], [-1.12, 10.02, 19.5], [-3.44, 8.79, 20.13], [-3.54, 5.74, 20.14], [3.47, 5.75, 7.05], [3.47, 2.87, 7.09], [1.16, 4.28, 7.91], [1.15, 1.46, 7.91], [-5.78, 7.18, 9.54], [3.47, 4.3, 9.54], [1.15, 2.87, 10.38], [-8.09, 5.74, 10.4], [3.47, 2.87, 11.99], [3.47, 5.74, 12.02], [1.16, 1.41, 12.83], [1.16, 4.34, 12.83], [3.47, 4.34, 14.52], [-5.78, 7.15, 14.52], [-8.09, 5.74, 15.34], [1.16, 2.87, 15.37], [3.46, 5.74, 16.86], [3.46, 2.86, 16.95], [1.09, 4.34, 17.79], [1.19, 1.5, 17.82], [-5.73, 7.24, 19.6], [3.41, 4.31, 19.25], [1.2, 2.89, 20.18], [-8.1, 5.74, 20.26], [-5.78, 5.75, 7.05], [3.47, 8.61, 7.09], [1.16, 10.02, 7.91], [1.15, 7.21, 7.91], [3.47, 7.18, 9.54], [-5.78, 4.3, 9.54], [1.15, 8.61, 10.38], [1.16, 5.74, 10.4], [3.47, 8.61, 11.99], [-5.78, 5.74, 12.02], [1.16, 7.15, 12.83], [1.16, 10.08, 12.83], [-5.78, 4.34, 14.52], [3.47, 7.15, 14.52], [1.16, 5.74, 15.34], [1.16, 8.61, 15.37], [-5.76, 5.74, 17.03], [3.46, 8.62, 16.95], [1.19, 9.98, 17.82], [1.09, 7.15, 17.79], [3.4, 7.17, 19.25], [-5.74, 4.23, 19.6], [1.2, 8.59, 20.18], [0.99, 5.74, 20.66], [-1.16, 5.75, 7.05], [-1.16, 2.87, 7.09], [-3.46, 4.28, 7.91], [5.78, 7.21, 7.91], [-1.16, 1.44, 9.54], [-1.16, 4.3, 9.54], [-3.47, 2.87, 10.38], [5.78, 5.74, 10.4], [-1.16, 2.87, 11.99], [-1.16, 5.74, 12.02], [5.78, 7.15, 12.83], [-3.47, 4.34, 12.83], [-1.16, 4.34, 14.52], [-1.16, 1.41, 14.52], [5.78, 5.74, 15.34], [-3.47, 2.87, 15.37], [-1.18, 5.74, 16.98], [-1.15, 2.86, 17.01], [-3.47, 4.22, 17.8], [5.79, 7.13, 17.77], [-1.12, 1.46, 19.51], [-1.17, 4.31, 19.59], [-3.44, 2.69, 20.13], [5.76, 5.74, 20.6], [-3.07, 1.91, 33.27], [2.18, 7.64, 32.74], [-0.96, 3.82, 32.43], [-4.89, 3.82, 31.76], [1.26, 9.56, 31.8], [-2.68, 1.91, 31.0], [-0.46, 1.91, 30.19], [4.83, 7.65, 29.45], [1.74, 7.65, 29.43], [-2.27, 3.82, 28.62], [-5.37, 3.82, 28.6], [-0.07, 1.9, 27.91], [2.1, 9.58, 27.09], [-1.83, 1.82, 26.31], [4.33, 7.66, 26.37], [0.34, 3.84, 25.56], [-2.73, 3.82, 25.56], [2.39, 9.61, 24.82], [-4.57, 3.88, 24.17], [0.47, 1.5, 22.46], [-2.37, 2.04, 23.19], [2.91, 7.91, 22.65], [-0.21, 3.83, 22.1], [-4.2, 4.07, 21.9], [-3.07, 5.73, 33.27], [-7.07, 5.73, 32.74], [-0.96, 7.65, 32.43], [-4.89, 7.65, 31.76], [1.26, 1.9, 31.8], [-2.68, 5.73, 31.0], [-0.46, 5.74, 30.19], [-4.41, 5.73, 29.45], [-7.5, 5.74, 29.43], [-2.27, 7.65, 28.62], [-5.37, 7.65, 28.6], [-0.07, 5.72, 27.91], [2.1, 1.92, 27.09], [-1.83, 5.74, 26.41], [-4.93, 5.74, 26.41], [0.34, 7.64, 25.56], [-2.73, 7.66, 25.56], [2.4, 1.87, 24.82], [-4.56, 7.6, 24.17], [0.81, 5.74, 23.31], [-2.18, 5.74, 23.28], [-6.3, 5.74, 22.73], [-0.21, 7.65, 22.11], [-4.21, 7.42, 21.9], [-3.07, 9.56, 33.27], [2.18, 3.82, 32.74], [8.28, 5.73, 32.43], [4.36, 5.73, 31.76], [1.26, 5.73, 31.8], [-2.68, 9.56, 31.0], [-0.46, 9.56, 30.19], [4.83, 3.82, 29.45], [1.74, 3.82, 29.43], [6.98, 5.73, 28.62], [3.88, 5.73, 28.6], [-0.07, 9.55, 27.91], [2.1, 5.75, 27.09], [-1.83, 9.66, 26.31], [4.33, 3.83, 26.36], [-8.99, 5.74, 25.43], [6.29, 5.74, 25.28], [2.74, 5.74, 24.72], [4.78, 5.74, 23.17], [0.47, 9.98, 22.49], [-2.37, 9.44, 23.2], [2.91, 3.57, 22.65], [8.07, 5.73, 21.57], [3.41, 5.74, 21.19]], "relaxed_positions_A": [[8.09, 5.75, 7.05], [-1.16, 8.61, 7.09], [5.78, 4.28, 7.91], [-3.47, 7.21, 7.91], [-1.16, 7.18, 9.54], [-1.16, 10.04, 9.54], [-3.47, 8.61, 10.38], [-3.47, 5.74, 10.4], [-1.16, 8.61, 11.99], [8.09, 5.74, 12.02], [-3.47, 7.15, 12.83], [5.78, 4.34, 12.83], [-1.16, 10.08, 14.52], [-1.16, 7.15, 14.52], [-3.47, 5.74, 15.34], [-3.47, 8.61, 15.37], [8.14, 5.74, 16.98], [-1.15, 8.62, 17.03], [5.81, 4.34, 17.8], [-3.49, 7.24, 17.82], [-1.15, 7.17, 19.51], [-1.09, 10.04, 19.61], [-3.42, 8.75, 20.16], [-3.5, 5.74, 20.22], [3.47, 5.75, 7.05], [3.47, 2.87, 7.09], [1.16, 4.28, 7.91], [1.15, 1.46, 7.91], [-5.78, 7.18, 9.54], [3.47, 4.3, 9.54], [1.15, 2.87, 10.38], [-8.09, 5.74, 10.4], [3.47, 2.87, 11.99], [3.47, 5.74, 12.02], [1.16, 1.41, 12.83], [1.16, 4.34, 12.83], [3.47, 4.34, 14.52], [-5.78, 7.15, 14.52], [-8.09, 5.74, 15.34], [1.16, 2.87, 15.37], [3.47, 5.74, 16.88], [3.47, 2.87, 16.97], [1.12, 4.35, 17.78], [1.19, 1.5, 17.83], [-5.74, 7.18, 19.59], [3.43, 4.27, 19.28], [1.23, 2.91, 20.19], [-8.12, 5.74, 20.28], [-5.78, 5.75, 7.05], [3.47, 8.61, 7.09], [1.16, 10.02, 7.91], [1.15, 7.21, 7.91], [3.47, 7.18, 9.54], [-5.78, 4.3, 9.54], [1.15, 8.61, 10.38], [1.16, 5.74, 10.4], [3.47, 8.61, 11.99], [-5.78, 5.74, 12.02], [1.16, 7.15, 12.83], [1.16, 10.08, 12.83], [-5.78, 4.34, 14.52], [3.47, 7.15, 14.52], [1.16, 5.74, 15.34], [1.16, 8.61, 15.37], [-5.77, 5.74, 17.0], [3.47, 8.61, 16.97], [1.19, 9.98, 17.83], [1.12, 7.13, 17.78], [3.43, 7.21, 19.28], [-5.74, 4.3, 19.59], [1.23, 8.57, 20.19], [0.99, 5.74, 20.68], [-1.16, 5.75, 7.05], [-1.16, 2.87, 7.09], [-3.46, 4.28, 7.91], [5.78, 7.21, 7.91], [-1.16, 1.44, 9.54], [-1.16, 4.3, 9.54], [-3.47, 2.87, 10.38], [5.78, 5.74, 10.4], [-1.16, 2.87, 11.99], [-1.16, 5.74, 12.02], [5.78, 7.15, 12.83], [-3.47, 4.34, 12.83], [-1.16, 4.34, 14.52], [-1.16, 1.41, 14.52], [5.78, 5.74, 15.34], [-3.47, 2.87, 15.37], [-1.19, 5.74, 16.95], [-1.15, 2.87, 17.03], [-3.49, 4.24, 17.82], [5.81, 7.14, 17.8], [-1.09, 1.45, 19.61], [-1.15, 4.31, 19.5], [-3.42, 2.74, 20.16], [5.77, 5.74, 20.6], [-3.1, 1.91, 33.34], [2.15, 7.65, 32.81], [-1.0, 3.82, 32.5], [-4.92, 3.82, 31.83], [1.22, 9.56, 31.87], [-2.72, 1.91, 31.07], [-0.5, 1.91, 30.26], [4.8, 7.65, 29.52], [1.71, 7.65, 29.5], [-2.3, 3.82, 28.69], [-5.4, 3.82, 28.67], [-0.11, 1.9, 27.98], [2.07, 9.58, 27.16], [-1.87, 1.83, 26.35], [4.29, 7.68, 26.45], [0.31, 3.86, 25.69], [-2.78, 3.82, 25.62], [2.32, 9.6, 24.89], [-4.61, 3.86, 24.2], [0.48, 1.59, 22.37], [-2.39, 2.07, 23.27], [2.86, 7.86, 22.73], [-0.3, 3.84, 22.03], [-4.3, 4.05, 21.93], [-3.1, 5.74, 33.34], [-7.1, 5.73, 32.81], [-1.0, 7.65, 32.5], [-4.92, 7.65, 31.83], [1.22, 1.91, 31.87], [-2.72, 5.74, 31.07], [-0.5, 5.74, 30.26], [-4.45, 5.74, 29.52], [-7.54, 5.74, 29.5], [-2.3, 7.65, 28.69], [-5.4, 7.65, 28.67], [-0.11, 5.72, 27.98], [2.07, 1.93, 27.16], [-1.86, 5.74, 26.47], [-4.99, 5.74, 26.46], [0.31, 7.62, 25.68], [-2.78, 7.65, 25.62], [2.32, 1.88, 24.89], [-4.61, 7.63, 24.2], [0.77, 5.74, 23.37], [-2.26, 5.74, 23.36], [-6.36, 5.74, 22.82], [-0.29, 7.64, 22.04], [-4.3, 7.43, 21.93], [-3.1, 9.56, 33.34], [2.15, 3.82, 32.81], [8.25, 5.73, 32.5], [4.33, 5.73, 31.83], [1.22, 5.73, 31.87], [-2.72, 9.56, 31.07], [-0.5, 9.57, 30.26], [4.8, 3.82, 29.52], [1.71, 3.82, 29.5], [6.95, 5.73, 28.69], [3.85, 5.74, 28.67], [-0.11, 9.55, 27.98], [2.07, 5.75, 27.16], [-1.87, 9.65, 26.35], [4.29, 3.81, 26.45], [-9.01, 5.74, 25.62], [6.24, 5.74, 25.33], [2.74, 5.74, 24.8], [4.81, 5.74, 23.14], [0.48, 9.89, 22.37], [-2.39, 9.41, 23.27], [2.86, 3.62, 22.73], [8.06, 5.74, 21.71], [3.4, 5.74, 21.2]], "largest_force_eV_per_A": 0.038}, "notes_on_the_results": {"warnings": ["The joined cell has rearranged, moving an atom of Si in YSi₂ by 1.5 Å, and another search could end elsewhere."]}, "run_times": ["structure search with the learned potential PET-MAD and D3 (168 atoms): 331 s on 16 vCPUs (AMD EPYC).", "r²SCAN+rVV10 relaxation of a slab in our DFT code, 5 runs (72 to 168 atoms): 69 to 1,906 s each on 16 vCPUs (AMD EPYC).", "r²SCAN+rVV10 single point of a slab in our DFT code, 2 runs (168 atoms): 240 to 341 s each on 60 vCPUs (Intel Xeon).", "r²SCAN+rVV10 single point of a slab in our DFT code, 3 runs (72 to 96 atoms): 37 to 194 s each on 16 vCPUs (AMD EPYC)."]}